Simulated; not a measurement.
{"formula": "CdIn2Te4", "space_group": "I-4", "property": "relaxed structure and ground state", "method": {"name": "vdW-DF-cx", "program": "VASP 6.6.1", "in_general": "The crystal is relaxed with density functional theory in VASP, a plane-wave PAW code, using vdW-DF-cx, a nonlocal van der Waals functional, with spin. DFT starts from a learned potential's guess (PET-MAD or PET-OMat) where that lies near the starting structure, and from the starting structure too where the guess goes far. A few collinear magnetic orders are tried wherever a moment survives, and the relaxation keeps the starting symmetry unless such an order lowers it. All this is at 0 K, for perfectly ordered crystals, without zero-point energy, spin–orbit coupling or a Hubbard U. VASP gives the energies, forces and stresses, and our own optimiser moves the atoms and the cell, with the stress corrected for the finite cutoff.", "caveats": ["Spin–orbit coupling, which is left out, may narrow this gap. In our tests on 257 tellurides, pooled over methods from PBE and r²SCAN to hybrids and G₀W₀, it took 0.2 eV off the gap in the median, and up to 0.6."]}, "structure": {"cell": {"a": 6.259, "c": 12.396}, "sites": [["Cd", "2a", 0, 0, 0], ["In", "2b", 0, 0, 0.5], ["In", "2c", 0, 0.5, 0.25], ["Te", "8g", 0.2188, 0.2786, 0.6399]], "relaxed_in": "vdW-DF-cx", "starting_structure": "a measured one from the Crystallography Open Database", "before_relaxation": {"space_group": "I-4", "cell": {"a": 6.205, "c": 12.401}, "sites": [["Cd", "2a", 0, 0, 0], ["In", "2b", 0, 0, 0.5], ["In", "2c", 0, 0.5, 0.25], ["Te", "8g", 0.24, 0.26, 0.63]]}}, "values": {"volume_Å3_per_atom": 34.68, "density_g_per_cm3": 5.83, "formation_energy_eV_per_atom": -0.297, "band_gap_eV": 0.77, "least_direct_gap_eV": 0.77, "magnetic_order": "none"}, "measured": ["Measured at an unlisted temperature: a = 6.205 Å and c = 12.401 Å (Hahn et al., Zeitschrift für anorganische und allgemeine Chemie 279, 241, 1955; COD 1537379). The relaxed volume is 1.7% larger. In the measured cell, the relaxed fractional coordinates put every atom within 0.22 Å of its measured place."], "notes_on_the_results": {"notes": ["Relaxed CdIn₂Te₄: space group I-4, 7 atoms in the primitive cell, 34.68 Å³ per atom, 5.83 g/cm³", "Neighbours: Cd has 4 Te at 2.83 Å [CdTe₄ tetrahedron, angles 105 to 112°]. In1 has 4 Te at 2.81 Å [InTe₄ tetrahedron, angles 104 to 112°]. In2 has 4 Te at 2.83 Å [InTe₄ tetrahedron, angles 103 to 122°]. Te has 2 In at 2.81 and 2.83 Å and 1 Cd at 2.83 Å.", "Formation energy: −0.297 eV per atom, from hcp Cd (space group P6_3/mmc), tetragonal In (space group I4/mmm) and trigonal Te (space group P3_121).", "Magnetism: no moments survive from a start with parallel spins.", "Band gap (vdW-DF-cx): 0.77 eV, direct, at Γ. Spin–orbit coupling, which is left out, may narrow this gap. In our tests on 257 tellurides, pooled over methods from PBE and r²SCAN to hybrids and G₀W₀, it took 0.2 eV off the gap in the median, and up to 0.6."]}, "run_times": {"this_calculation": ["VASP, vdW-DF-cx single point, 3 runs (7 atoms): from 27 s (75 k-points) to 47 s (16 k-points, spin-polarised, light settings) on 16 vCPUs (AMD EPYC), summing to 1.9 min.", "The learned potential PET-OMat, finite-difference Hessian to precondition DFT's relaxation (7 atoms): 6 s on 4 vCPUs (AMD EPYC).", "VASP, vdW-DF-cx relaxation (7 atoms, 36 k-points, 4 steps): 96 s on 16 vCPUs (AMD EPYC).", "VASP, vdW-DF-cx single point with band energies (7 atoms, 75 k-points, bands at 123 k-points): 91 s on 16 vCPUs (AMD EPYC).", "Together these used 80 vCPU-minutes."]}}